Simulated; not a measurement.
{"material": "amorphous B₄₀Mo₃₄W₁₆Ti₁₀", "nominal_atomic_percent": {"B": 40.0, "Mo": 34.0, "Ti": 10.0, "W": 16.0}, "how_its_cells_were_made": "The learned potential PET-MAD-S 1.6 cooled 6 melts of about 100 atoms (starting temperature 4200 to 4500 K) at 120 K/ps, with its pressure corrected to DFT's, to 45% of their starting temperature, and then to 300 K in a few ps. VASP, in r²SCAN at one k-point, without spin, then relaxed each glass's atoms and volume at 0 K. So fast a quench leaves more disorder than a real glass has, and the composition may really crystallise or unmix.", "cell": "Number 6 of 6. One cell's values scatter about the glass's.", "atoms_in_the_cell": {"B": 40, "Mo": 34, "Ti": 10, "W": 16}, "structure": {"method": "A learned potential's quench, relaxed in r²SCAN by VASP.", "cubic_cell_side_angstrom": 10.647, "positions_angstrom": {"B": [[7.89, 1.92, 1.78], [5.08, 4.78, 0.93], [2.56, 8.35, 6.55], [1.77, 10.29, 9.43], [3.12, 2.52, 4.55], [5.96, 5.5, 8.73], [3.37, 7.3, 10.21], [0.13, 10.3, 10.28], [3.37, 8.63, 2.68], [0.84, 2.72, 0.61], [8.62, 4.97, 1.29], [0.49, 6.55, 0.23], [7.61, 9.66, 9.49], [3.12, 5.74, 3.84], [7.82, 7.78, 3.07], [7.55, 3.68, 1.77], [1.37, 0.41, 3.04], [6.42, 1.46, 7.43], [2.48, 4.9, 2.41], [2.15, 9.67, 2.19], [8.26, 3.38, 5.42], [5.22, 8.62, 6.19], [6.94, 3.02, 6.63], [10.21, 5.29, 7.89], [4.95, 0.71, 7.62], [9.56, 3.8, 8.78], [4.97, 5.94, 3.88], [10.38, 5.96, 3.7], [8.55, 9.55, 5.83], [2.13, 0.98, 4.55], [8.47, 6.33, 3.86], [3.57, 3.28, 7.49], [3.07, 6.71, 7.01], [2.15, 6.13, 0.04], [9.14, 2.16, 4.44], [4.12, 1.19, 0.51], [5.98, 8.99, 9.65], [0.53, 9.11, 8.94], [10.51, 1.1, 7.05], [2.46, 3.21, 8.83]], "Mo": [[6.61, 4.84, 5.07], [8.99, 4.14, 3.33], [2.02, 2.61, 2.62], [0.87, 4.48, 9.7], [7.39, 8.63, 0.92], [4.18, 9.47, 0.6], [9.3, 10.22, 8.13], [1.64, 8.48, 0.29], [1.95, 2.1, 6.43], [1.21, 6.89, 5.59], [5.93, 2.66, 0.72], [3.93, 7.73, 4.71], [8.1, 2.17, 8.68], [9.24, 3.06, 0.33], [5.95, 10.32, 4.75], [4.39, 3.88, 3.12], [9.49, 5.53, 5.67], [4.99, 2.29, 5.76], [9.82, 8.17, 4.42], [5.42, 6.55, 6.98], [5.87, 0.54, 9.65], [9.59, 7.69, 7.23], [3.78, 10.37, 6.06], [7.04, 4.7, 10.38], [6.62, 9.7, 7.4], [7.87, 4.98, 7.59], [1.9, 0.72, 0.73], [3.2, 3.47, 0.43], [7.42, 7.45, 8.69], [6.76, 5.81, 2.41], [3.63, 5.41, 8.87], [3.84, 4.81, 5.76], [10.19, 1.72, 2.54], [1.66, 4.69, 7.16]], "Ti": [[10.47, 9.68, 2.01], [9.56, 8.42, 10.17], [6.8, 2.38, 3.72], [3.89, 0.58, 3.16], [1.3, 7.05, 8.53], [9.27, 5.85, 9.88], [8.15, 10.17, 3.39], [9.5, 6.99, 1.84], [7.17, 7.63, 5.25], [4.05, 8.64, 8.37]], "W": [[1.46, 7.1, 2.8], [1.38, 4.4, 4.35], [10.44, 0.29, 4.94], [5.57, 6.93, 10.46], [0.44, 1.76, 9.14], [10.14, 3.18, 6.63], [8.09, 1.12, 6.06], [3.24, 1.15, 8.91], [5.68, 8.36, 2.78], [3.89, 6.51, 1.74], [1.39, 10.09, 7.22], [6.17, 0.32, 1.8], [8.71, 0.46, 0.26], [1.8, 9.29, 4.43], [5.53, 3.3, 8.42], [0.37, 4.68, 1.7]]}}, "density": {"method": "The volume that VASP's r²SCAN gave after the learned potential's quench.", "known_error": "Against 31 measured amorphous metals it was 3% high on average, and its root-mean-square error in a change was 9%.", "g_per_cm3": 9.79}, "resistivity": {"method": "Calculated by the Kubo–Greenwood formula, in r²SCAN without spin, by our plane-wave PAW DFT code, at 500 eV on a shifted 3×3×3 mesh. The formula's delta function is broadened to a half-width of 0.1 eV at 1/e of its height. The conductivity is averaged over the axes. The structure is VASP's relaxed one, with no thermal motion, so the temperature enters only by the Fermi function. Spin–orbit coupling, localisation beyond the cell, and a real sample's impurities, voids and surfaces are left out.", "known_error": "It narrowly missed our bar on 93 measured amorphous metals with under 40% of Mn, Fe and Co. It was about 10% low on average, and the root-mean-square error of the logarithm was 26% (32% among films), against 53% for one constant. By a split made afterwards, the 71 that are based on transition metals give 21% against 28%, with 83% of clearly different pairs in the right order, where our bar is 85%. All ten that measure over 300 µΩ cm came out at 0.4 to 0.7 of that. Only one of the 93 held nitrogen, and none was a boride or phosphide of an early transition metal.", "at_300_k_microohm_cm": 164.0, "at_other_broadenings_microohm_cm": {"0.05 eV": 192.0, "0.2 eV": 157.0, "0.4 eV": 155.0}, "notes_on_the_results": {"cautions": ["Among the checked alloys that were calculated at 100 to 200 µΩ cm, one constant did as well as this method (22%), so a small difference from another such alloy may not be real."]}}, "density_of_states": {"method": "Our sums over the same levels, in r²SCAN without spin, by our plane-wave PAW DFT code, each broadened by exp(−x²/s²) with s = 0.15 eV, and counting both spins.", "known_error": "It wasn't checked against measurements. A measured Sommerfeld coefficient is larger than the bare one, by the electrons' coupling to vibrations and spins.", "at_the_fermi_level_per_ev_and_atom": 0.47}, "run_times": ["r²SCAN ground state and Kubo–Greenwood sums in our DFT code (100 atoms): 128 s on 16 vCPUs (AMD EPYC)."]}